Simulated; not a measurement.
{"material": "P-6m2 WN(10-10) on Im-3m Nb(100)", "family": "joints between two conductors", "design": {"substrate": "Nb", "film": "WN", "fit": 1}, "method": "One abrupt interface between two stoichiometric slabs in vacuum, at 0 K, with the film strained to the substrate. Indices are on the axes of each space group's standard setting. Each crystal was relaxed beforehand in r²SCAN+rVV10 in VASP. The learned potential PET-MAD ranked its faces and endings, and with D3 chose the arrangement, and but for magnetic metals and some other magnets set the film's thinning and inner displacements and each slab's far face, which DFT holds as they are. r²SCAN+rVV10 in our DFT code (PAW, 480 eV, dipole correction) relaxed up to 6 Å on each side of the interface, and the same atoms of each slab alone, for up to three pairs of endings. The values are those of the pair with the highest work of separation less the cost of its two cuts, which is the potential's less what the bare slabs gain in DFT.", "check_against_measurements": {"summary": "The works were compared with published values for 30 pairs. The 6 pairs of solid elements, whose values rest on estimated surface energies, were 0.27 J/m² off (root mean square), but the 24 of a metal on a carbide, nitride or boride, mostly measured as liquid drops and then raised by 28% (the median by which the solid metals' calculated surface energies exceed their liquids' measured surface tensions), were 1.3 J/m² too high on average, and their differences hardly beat predicting none (1.15 against 1.26 J/m²). The work functions of 41 faces, nearly all of elements, were 0.31 eV off, and 0.11 eV too low on average. Works between other compounds, and the distance, are unchecked. About a fifth of the library was added after this comparison: most of its magnets, ordered alloys and semimetals, every crystal of over 24 atoms, and those with Pr, Nd or a noble gas.", "properties": {"work of separation": {"bar": "missed, with an error in a change of 1.18 J/m², against a bar of 0.45 and 1.44 for predicting no change", "least_change_taken_as_resolved": "1.45 J/m²"}, "contact potential": {"bar": "missed, with an error in a change of 0.41 eV, against a bar of 0.30 and 0.82 for predicting no change", "least_change_taken_as_resolved": "0.45 eV"}}}, "warnings": ["Nothing tests how far the two crystals would react in time, or whether this interface could be grown. Other faces, endings or oxygen contents can give very different values."], "substrate": {"formula": "Nb", "space_group": "Im-3m", "lattice_lengths_A": [3.294, 3.294, 3.294], "face": "(100)", "cells_in_the_ending": 1, "outer_planes_before_relaxing": "Nb, Nb at 1.6 Å", "bare_work_function_eV": 3.64}, "film": {"formula": "WN", "space_group": "P-6m2", "lattice_lengths_A": [2.845, 2.845, 2.888], "face": "(10-10)", "cells_in_the_ending": 1, "outer_planes_before_relaxing": "N, W at 0.8 Å, N at 2.5 Å", "on_the_relaxed_bare_face": "each element's outermost atom lies at a depth of 0.0 Å for N and 0.7 Å for W", "note": "The lattice lengths are the unstrained crystal's, and the bare levels the strained film's.", "bare_work_function_eV": 5.13}, "fit": "5 cells of WN(10-10) on 4 of Nb(100), with [1-21-6] along [001], in 43.4 Å² and 78 atoms; the film is strained by +3.6% and +2.0% in the plane and −1.8% along its normal", "values": {"work_of_separation_J_per_m2": 4.05, "shortest_distance_across_A": 2.07, "contact_potential_eV": 1.49}, "standard_errors": {}, "definitions": {"work_of_separation_J_per_m2": "The energy to part the interface into two relaxed slabs, with the film still strained.", "shortest_distance_across_A": "The shortest distance between an atom of the substrate and one of the film.", "contact_potential_eV": "The film's work function less the substrate's, on the bare faces that join."}, "search": ["the learned potential PET-MAD, with D3's dispersion, relaxed 32 placings, and has a work of separation of 3.92 J/m² for this one", "WN ends, before relaxing and in one cell of its face, in N, W at 0.8 Å, N at 2.5 Å"], "other_endings": [], "bonding": "shortest distance across 2.07 Å (N–Nb, the film's atom first); contacts within 1.17 times their covalent radii and 0.7 Å of both atoms' shortest: N–Nb 13.8 per nm² at 2.07–2.29 Å, W–Nb 4.6 per nm² at 2.79 Å", "structure": {"cell_A": [[6.588, 0.0, 0.0], [0.0, 6.588, 0.0], [0.0, 0.0, 35.84]], "symbols": "Nb Nb Nb Nb Nb Nb Nb Nb Nb Nb Nb Nb Nb Nb Nb Nb Nb Nb Nb Nb Nb Nb Nb Nb Nb Nb Nb Nb W N W N W N W N W N W N W N W N W N W N W N W N W N W N W N W N W N W N W N W N W N W N W N W N W N", "substrate_atoms": 28, "positions_from_the_learned_potential_A": [[3.29, 6.58, 6.97], [1.65, 1.64, 8.43], [0.0, 0.0, 10.09], [1.65, 1.65, 11.76], [0.03, 6.59, 13.4], [1.6, 1.66, 15.04], [0.03, 6.48, 16.71], [3.29, 3.29, 6.97], [1.65, 4.94, 8.43], [0.0, 3.29, 10.09], [1.65, 4.94, 11.76], [6.56, 3.31, 13.39], [1.68, 5.04, 15.03], [6.53, 3.45, 16.71], [6.58, 6.58, 6.97], [4.94, 1.64, 8.43], [3.29, 0.0, 10.09], [4.94, 1.65, 11.76], [3.33, 0.01, 13.42], [4.97, 1.67, 15.04], [3.57, 0.19, 16.8], [6.58, 3.29, 6.97], [4.94, 4.94, 8.43], [3.29, 3.29, 10.09], [4.94, 4.94, 11.76], [3.26, 3.3, 13.41], [4.89, 4.88, 15.02], [3.0, 3.17, 16.79], [1.3, 2.35, 28.87], [5.91, 3.01, 28.22], [0.65, 3.67, 26.59], [5.25, 4.32, 25.75], [1.3, 2.34, 24.14], [5.9, 3.0, 23.35], [0.66, 3.64, 21.73], [5.3, 4.36, 20.97], [1.32, 2.34, 19.31], [5.94, 3.04, 18.65], [5.25, 1.03, 28.87], [3.28, 1.69, 28.22], [4.6, 2.35, 26.59], [2.61, 3.01, 25.75], [5.25, 1.03, 24.14], [3.27, 1.68, 23.35], [4.6, 2.35, 21.73], [2.66, 3.0, 20.97], [5.26, 1.02, 19.31], [3.29, 1.69, 18.51], [2.62, 6.3, 28.87], [0.64, 0.38, 28.22], [1.96, 1.04, 26.59], [6.57, 1.69, 25.75], [2.61, 6.3, 24.14], [0.63, 0.37, 23.35], [1.96, 1.01, 21.72], [6.58, 1.69, 20.97], [2.62, 6.28, 19.35], [0.64, 0.32, 18.65], [6.57, 4.99, 28.87], [4.6, 5.65, 28.22], [5.92, 6.31, 26.59], [3.93, 0.37, 25.75], [6.57, 4.98, 24.14], [4.59, 5.64, 23.35], [5.9, 6.32, 21.73], [3.93, 0.38, 20.97], [6.58, 4.97, 19.33], [4.55, 5.75, 18.6], [3.94, 3.67, 28.87], [1.96, 4.33, 28.22], [3.28, 4.99, 26.59], [1.29, 5.64, 25.75], [3.93, 3.66, 24.14], [1.95, 4.32, 23.35], [3.28, 4.98, 21.73], [1.28, 5.61, 20.98], [3.96, 3.67, 19.35], [2.03, 4.2, 18.6]], "relaxed_positions_A": [[3.29, 6.58, 6.97], [1.65, 1.64, 8.43], [0.0, 0.0, 10.09], [1.65, 1.65, 11.76], [0.01, 6.58, 13.39], [1.61, 1.66, 15.01], [-0.03, 6.47, 16.7], [3.29, 3.29, 6.97], [1.65, 4.94, 8.43], [0.0, 3.29, 10.09], [1.65, 4.94, 11.76], [6.57, 3.31, 13.39], [1.67, 5.03, 15.01], [6.6, 3.45, 16.69], [6.58, 6.58, 6.97], [4.94, 1.64, 8.43], [3.29, 0.0, 10.09], [4.94, 1.65, 11.76], [3.31, 0.02, 13.41], [4.96, 1.67, 15.01], [3.55, 0.19, 16.77], [6.58, 3.29, 6.97], [4.94, 4.94, 8.43], [3.29, 3.29, 10.09], [4.94, 4.94, 11.76], [3.27, 3.29, 13.41], [4.9, 4.88, 15.01], [3.02, 3.15, 16.77], [1.32, 2.34, 28.85], [5.93, 3.0, 28.2], [0.67, 3.66, 26.57], [5.27, 4.32, 25.73], [1.31, 2.34, 24.12], [5.92, 2.99, 23.33], [0.66, 3.62, 21.71], [5.3, 4.36, 20.95], [1.31, 2.34, 19.28], [5.93, 3.02, 18.6], [5.27, 1.02, 28.85], [3.3, 1.68, 28.2], [4.62, 2.34, 26.57], [2.63, 3.0, 25.73], [5.27, 1.02, 24.12], [3.29, 1.68, 23.33], [4.6, 2.36, 21.68], [2.63, 2.96, 20.94], [5.27, 1.01, 19.28], [3.29, 1.67, 18.46], [2.64, 6.29, 28.85], [0.66, 0.37, 28.2], [1.98, 1.03, 26.57], [6.58, 1.68, 25.73], [2.63, 6.29, 24.12], [0.65, 0.36, 23.33], [1.97, 0.99, 21.68], [6.58, 1.67, 20.94], [2.63, 6.26, 19.35], [0.65, 0.33, 18.6], [6.59, 4.98, 28.85], [4.62, 5.64, 28.2], [5.94, 6.3, 26.57], [3.95, 0.36, 25.73], [6.59, 4.97, 24.12], [4.61, 5.63, 23.33], [5.91, 6.31, 21.71], [3.95, 0.38, 20.94], [6.58, 4.97, 19.29], [4.56, 5.72, 18.53], [3.96, 3.66, 28.85], [1.98, 4.32, 28.2], [3.3, 4.98, 26.57], [1.31, 5.63, 25.73], [3.95, 3.65, 24.12], [1.97, 4.31, 23.33], [3.28, 4.97, 21.69], [1.27, 5.57, 20.95], [3.95, 3.68, 19.35], [2.01, 4.22, 18.53]], "largest_force_eV_per_A": 0.026}, "run_times": ["structure search with the learned potential PET-MAD and D3 (78 atoms): 110 s on 16 vCPUs (Intel Xeon).", "r²SCAN+rVV10 relaxation of a slab in our DFT code, 3 runs (28 to 78 atoms): 52 to 224 s each on 16 vCPUs (AMD EPYC, Intel Xeon).", "r²SCAN+rVV10 single point of a slab in our DFT code, 3 runs (28 to 78 atoms): 46 to 373 s each on 16 vCPUs (Intel Xeon)."]}